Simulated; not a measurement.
{"material": "amorphous TiO₂", "defect": "Zn in place of Ti", "method": "These results are calculated by density functional theory, in the hybrid HSE06 unless a key names another functional. The film is modelled by 6 periodic cells, with no surface, which were chosen from 8 for a low energy and a wide gap. First the learned potential PET-MAD-S 1.6 quenched them from the melt at about 50 K/ps, with springs to keep hot anions from pairing. r²SCAN then aged each by keeping whichever of over 100 local disturbances lowered it, and r²SCAN+rVV10 relaxed it to zero stress. Plain r²SCAN then relaxed its atoms once more. Each site is a random Ti atom of a cell. The film only relaxes about the defect, and isn't melted or annealed with it, so an impurity that was there during growth may be bonded otherwise. Our plane-wave PAW DFT code relaxed each charge at fixed volume and spin, first in r²SCAN (500 eV) from distorted starts and from the neighbouring charges' structures, and then in HSE06 (450 eV) from the best of those, at Γ. Spin–orbit coupling and zero-point motion are left out. Charged cells have Kumagai and Oba's correction, and vertical levels that of Gake et al., both in our own code, with the film's dielectric constants from perturbation theory in r²SCAN, at Γ in one to three of its cells.", "known_error": "In our tests, mostly on vacancies, H and main-group guests in oxides and nitrides, a site's thermodynamic level in HSE06 moved by 0.05 eV in VASP at the same structures (root mean square), by 0.2 in a cell four times as large, and by 0.2 with 60% more starts, which moved a mean of six sites by 0.1. Most hardly moved, and a few by 1 eV or more. Those starts moved HSE06's vertical levels by 0.4 eV, and formation energies in both HSE06 and r²SCAN by 0.2, apart from two sites in Si₃N₄. Where we compared them, HSE06's gaps of such cells lay from about 1.5 eV under measured ones (SiO₂ and AlN) to about 1 over (Nb₂O₅), so whether a level near an edge is in a real film's gap isn't settled.", "check_against_measurements": "In HSE06, eleven vertical levels in amorphous oxides were 0.9 eV from measured absorption, photoemission and detrapping energies (root mean square), which misses our bar of 0.6, though an absorption also has the attraction that these leave out. The error in a change was 1.2 eV, against 2.1 for predicting none. HSE06's thermodynamic levels in two silicate glasses failed against redox potentials in melts: under 80% of pairs were in order, and changes were worse than predicting none. A melt compensates each charge and these cells don't, and the errors follow the defect's charge, by about 1 eV for each unit.", "definitions": "A level is the Fermi level at which two relaxed charges are equal in energy, whatever barrier lies between them. A vertical level keeps the atoms of its first charge, and has no attraction between electron and hole. Each method's edges are its own highest filled and lowest empty levels of the same cell with nothing added. They can be tail states, and they and the film's own traps can lie on the miscoordinated atoms that a fast quench leaves. U is the level at which a charge gains an electron less that at which it loses one. It is given only at sites where every carrier is on or beside the defect, and the spin on the Zn changes in both steps with no bond between anions made or broken, so its mean needn't be the difference of the mean levels. A carrier counts as spread if under about half of it lies in a sphere of 15 atoms' volume. So small a cell can't hold a shallow, hydrogen-like state. A state with no unpaired electron is spin-restricted. Each method has its own state of each charge, which is the lowest that it found, except that one with a spread carrier has to be 0.7 eV lower to count, and one with a carrier trapped elsewhere 0.5 eV. Charges that weren't tried can be lower, as the film itself can trap further carriers. A bond is any contact within 0.45 Å of the covalent radii's sum that no third atom bridges at over 80°. Formation energies have the Fermi level at the method's own valence edge, and exchange atoms with hcp Zn and ω-Ti. They leave out what the glass itself gained, where undoing the defect shows a gain. If the Zn held all the change, its formal valence would be the charge plus 4. An atom's spin or share is that in its Voronoi cell.", "charges_tried": ["0", "−1", "−2"], "site": "5 of 6", "place_angstrom": [2.39, 1.54, 4.17], "bonds_of_the_Ti_that_was_there_in_r2scan": "O at 1.84, O at 1.85, O at 1.86, O at 1.89, O at 2.05 Å", "the_host_cells_atoms_by_number_of_bonds_in_r2scan": {"O": {"2": 16, "3": 49, "4": 7}, "Ti": {"5": 12, "6": 21, "7": 3}}, "structure_before_relaxing_made_from_the_r2scan_host": {"lattice_angstrom": [[10.598, 0.088, -0.123], [0.089, 10.547, -0.091], [-0.128, -0.089, 11.126]], "positions_angstrom": {"O1": [3.13, 9.48, 5.54], "O2": [3.75, 8.34, 9.42], "O3": [0.63, 1.91, 8.08], "O4": [7.34, 2.26, 3.4], "O5": [7.53, 2.37, 9.15], "O6": [6.27, 10.16, 5.37], "O7": [8.81, 9.53, 0.02], "O8": [8.12, 7.13, 4.63], "O9": [8.92, 0.26, 5.01], "O10": [9.63, 1.46, 10.42], "O11": [5.44, 4.07, 9.72], "O12": [1.95, 5.38, 2.14], "O13": [6.67, 7.08, 6.96], "O14": [5.39, 8.2, 3.67], "O15": [3.64, 4.04, 0.66], "O16": [0.79, 0.66, 3.8], "O17": [9.02, 5.43, 6.49], "O18": [6.1, 1.52, 6.97], "O19": [10.34, 7.64, 5.94], "O20": [7.91, 5.31, 10.35], "O21": [2.17, 3.1, 3.22], "O22": [5.11, 6.12, 11.08], "O23": [2.23, 6.89, 5.01], "O24": [5.13, 3.42, 3.04], "O25": [3.52, 4.98, 4.67], "O26": [7.21, 5.79, 2.03], "O27": [8.35, 9.03, 6.47], "O28": [0.64, 10.0, 6.58], "O29": [6.01, 10.56, 2.42], "O30": [3.5, 0.93, 7.66], "O31": [9.66, 4.08, 8.82], "O32": [0.9, 4.98, 6.38], "O33": [2.56, 6.31, 10.87], "O34": [4.18, 6.16, 2.51], "O35": [1.37, 2.35, 0.89], "O36": [4.38, 1.67, 1.07], "O37": [5.25, 1.43, 9.38], "O38": [9.12, 7.21, 8.45], "O39": [0.69, 5.95, 9.11], "O40": [3.6, 5.98, 8.48], "O41": [7.16, 1.04, 0.64], "O42": [3.0, 0.09, 2.86], "O43": [9.89, 7.13, 0.0], "O44": [0.43, 8.78, 4.14], "O45": [6.05, 5.76, 4.3], "O46": [0.76, 10.27, 1.14], "O47": [2.78, 3.23, 9.5], "O48": [1.81, 7.35, 7.38], "O49": [5.58, 9.85, 10.35], "O50": [8.08, 4.43, 4.51], "O51": [7.53, 10.13, 8.44], "O52": [6.28, 7.63, 9.26], "O53": [3.29, 3.84, 7.0], "O54": [4.33, 6.8, 6.23], "O55": [10.52, 4.6, 0.42], "O56": [8.95, 1.49, 7.19], "O57": [2.75, 0.55, 10.2], "O58": [6.61, 8.27, 1.22], "O59": [4.0, 8.55, 0.94], "O60": [9.91, 2.73, 2.27], "O61": [2.97, 8.24, 3.13], "O62": [1.12, 8.0, 1.58], "O63": [0.93, 8.61, 9.83], "O64": [8.27, 8.79, 3.0], "O65": [1.73, 1.91, 5.9], "O66": [6.5, 4.29, 7.0], "O67": [9.08, 0.44, 2.24], "O68": [4.9, 9.3, 7.54], "O69": [9.97, 2.68, 5.0], "O70": [6.81, 3.5, 1.24], "O71": [4.1, 1.34, 4.84], "O72": [-0.13, 4.94, 3.57], "Ti73": [7.53, 0.26, 6.55], "Ti74": [-0.62, 4.42, 5.19], "Ti75": [2.81, 5.58, 6.51], "Ti76": [0.62, 4.04, 2.14], "Ti77": [2.83, 2.16, 11.14], "Ti78": [10.36, 1.41, 0.96], "Ti79": [6.63, 4.93, 0.08], "Ti80": [4.56, 0.14, 6.1], "Ti81": [7.0, 7.32, 3.13], "Ti82": [5.91, 1.85, 1.92], "Ti83": [4.88, 7.5, 7.9], "Ti84": [9.0, 1.65, 3.63], "Ti85": [9.2, 8.66, 4.8], "Ti86": [9.77, 5.48, 10.18], "Ti87": [9.52, 2.36, 8.8], "Ti88": [4.16, 10.36, 9.14], "Ti89": [2.43, 2.4, 7.66], "Ti90": [1.58, 8.54, 5.8], "Ti91": [3.72, 4.79, 10.17], "Ti92": [6.8, 0.66, 9.95], "Ti93": [6.84, 4.29, 3.14], "Ti94": [7.78, 9.87, 1.47], "Ti95": [1.46, 9.57, 2.8], "Ti96": [2.67, 6.98, 1.54], "Ti97": [10.57, 8.75, 0.02], "Ti98": [10.46, 6.39, 7.28], "Ti99": [7.19, 5.58, 5.88], "Ti100": [4.5, 9.42, 2.48], "Ti101": [0.01, 1.09, 6.36], "Ti102": [2.07, 7.3, 9.3], "Ti103": [7.72, 8.19, 8.07], "Ti104": [3.97, 6.92, 4.31], "Ti105": [6.11, 2.94, 8.19], "Ti106": [3.55, 4.41, 2.94], "Ti107": [5.35, 7.99, 10.91], "Zn108": [2.39, 1.54, 4.17]}}, "gap_in_hse06_ev": 4.22, "gap_in_r2scan_ev": 2.98, "levels": [{"charges": "0/−1", "above_valence_edge_in_hse06_ev": 2.02, "below_conduction_edge_in_hse06_ev": 2.2, "above_valence_edge_in_r2scan_ev": 1.0, "notes_on_hse06": ["Here the spin changes on the atoms beside the Zn, and hardly on the Zn itself."]}, {"charges": "−1/−2", "above_valence_edge_in_hse06_ev": 1.33, "below_conduction_edge_in_hse06_ev": 2.89, "above_valence_edge_in_r2scan_ev": 0.66, "notes_on_hse06": ["Here the spin changes on the atoms beside the Zn, and hardly on the Zn itself."]}, {"charges": "0/−2", "above_valence_edge_in_hse06_ev": 1.67, "below_conduction_edge_in_hse06_ev": 2.54, "above_valence_edge_in_r2scan_ev": 0.83}], "vertical_levels": [{"from_charge": "−1", "to_charge": "−2", "above_valence_edge_in_hse06_ev": 2.89, "below_conduction_edge_in_hse06_ev": 1.33}, {"from_charge": "−2", "to_charge": "−1", "above_valence_edge_in_hse06_ev": 0.11, "below_conduction_edge_in_hse06_ev": 4.11}], "states_in_hse06": [{"charge": "0", "unpaired_electrons": 0, "carriers": "on or beside the defect", "lowest_of_the_charges_tried_at_fermi_levels": "below 1.67 eV", "formation_energy_in_r2scan_ev": 7.99, "bonds_of_the_added_Zn": "O at 1.87, O at 1.94, O at 2.00, O at 2.20, O at 2.30 Å", "new_bonds_between_anions": ["O16–O44 at 1.45 Å"], "other_minima": [{"uncorrected_energy_over_this_in_hse06_ev": 0.75, "unpaired_electrons": 2, "carriers": "some trapped elsewhere in the film"}], "unpaired_electrons_tried_in_either_method": [0, 2], "starts": {"HSE06": 3, "r²SCAN": 26}, "largest_force_ev_per_angstrom": 0.038, "relaxed_positions_of_atoms_that_moved_over_0.15_angstrom": {"O16": [0.71, 0.19, 3.95], "O19": [10.39, 7.72, 5.65], "O38": [9.17, 7.35, 8.35], "O42": [3.13, 0.04, 2.67], "O44": [0.61, 9.33, 4.12], "O58": [6.4, 8.39, 1.33], "O60": [10.01, 2.63, 2.33], "O71": [4.28, 1.35, 4.86], "Ti90": [1.69, 8.66, 5.86], "Ti95": [1.72, 9.57, 2.54], "Ti98": [10.48, 6.52, 7.19], "Ti100": [4.65, 9.31, 2.39], "Zn108": [2.55, 1.54, 4.18]}}, {"charge": "−1", "unpaired_electrons": 1, "carriers": "on or beside the defect", "formation_energy_in_r2scan_ev": 8.99, "correction_included_in_hse06_ev": 0.11, "bonds_of_the_added_Zn": "O at 1.89, O at 1.94, O at 2.01, O at 2.04, O at 2.24 Å", "atoms_with_most_spin": [{"atom": "O16", "spin": 0.65, "from_the_added_atom_angstrom": 2.0, "bonds": "Ti at 1.97, Zn at 2.04, Ti at 2.50 Å"}, {"atom": "O44", "spin": 0.34, "from_the_added_atom_angstrom": 3.7, "bonds": "Ti at 1.89, Ti at 2.04, Ti at 2.14 Å"}], "other_minima": [{"uncorrected_energy_over_this_in_hse06_ev": 0.11, "unpaired_electrons": 1}, {"uncorrected_energy_over_this_in_hse06_ev": 0.73, "unpaired_electrons": 1}], "unpaired_electrons_tried_in_either_method": [1], "starts": {"HSE06": 3, "r²SCAN": 13}, "largest_force_ev_per_angstrom": 0.02, "relaxed_positions_of_atoms_that_moved_over_0.15_angstrom": {"O42": [3.05, 0.01, 2.68], "O44": [0.51, 9.01, 4.14], "Ti95": [1.56, 9.56, 2.67]}}, {"charge": "−2", "unpaired_electrons": 0, "lowest_of_the_charges_tried_at_fermi_levels": "above 1.67 eV", "formation_energy_in_r2scan_ev": 9.65, "correction_included_in_hse06_ev": 0.28, "bonds_of_the_added_Zn": "O at 1.91, O at 1.93, O at 1.97, O at 2.02, O at 2.29 Å", "unpaired_electrons_tried_in_either_method": [0, 2], "starts": {"HSE06": 2, "r²SCAN": 10}, "largest_force_ev_per_angstrom": 0.019, "relaxed_positions_of_atoms_that_moved_over_0.15_angstrom": {"O16": [0.72, 0.66, 3.6], "O18": [6.35, 1.73, 6.95], "O21": [2.12, 3.22, 3.13], "O42": [3.05, 0.0, 2.65], "Ti80": [4.38, 0.06, 6.02]}}]}